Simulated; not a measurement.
{"formula": "Cu2ZnO4", "space_group": "Fd-3m", "property": "vacancy", "of": {"defect": "Cu vacancy", "ends_as": "Zn on Cu's site beside a vacancy of Zn", "charge": 0}, "method": {"name": "r²SCAN supercell, relaxed in a fixed cell", "program": "dft", "known_error": "In 25 pure metals the vacancy's energy was 0.3 eV from the measured one on average and up to 1.1 eV off, and five vacancies other than O's in compounds with a gap were 0.2 to 1.1 eV too low; no alloy or metallic compound was checked, and of magnetic compounds only two oxides, whose O vacancies were 0.3 and 0.9 eV too high."}, "notes": ["It is in a ferromagnetic supercell of 84 atoms that repeats every 10.1 Å.", "In the compound the chemical potential of Cu is at most its element's, and wherever it is lower, the vacancy costs less by as much.", "Only the neutral defect was calculated, though in a crystal with a gap a charged one may cost less.", "The remaining notes are on the crystal's structure and ground state.", "A non-collinear magnetic order, of which none was calculated, may be lower.", "r²SCAN can choose the wrong magnetic order, or give one to a crystal that really has none."], "caution": "Some of these results are doubtful; see the notes after them.", "structure": {"origin_choice": 2, "cell": {"a": 8.268}, "sites": [["Cu", "16c", 0, 0, 0], ["Zn", "8b", 0.375, 0.375, 0.375], ["O", "32e", 0.239, 0.239, 0.239]], "relaxed_in": "r²SCAN", "starting_structure": "a calculated one from the Materials Project"}, "values": {"formation_energy_with_its_atom_put_in_its_element_eV": 5.18, "the_same_with_no_atom_moved_eV": 6.19, "element_as": "fcc Cu (space group Fm-3m)", "change_of_net_moment_muB": null}, "ground_state": {"method": "r²SCAN", "program": "dft", "energy_above_hull_meV_per_atom": 0, "magnetic_order": "ferromagnetic"}, "notes_on_the_results": {"notes": ["Relaxing moves the nearest atoms: 6 O by 0.08 Å outwards on average. One Zn atom moves into the empty site and leaves its own, so the defect is an antisite beside a vacancy of Zn. The distances that shorten by 0.4 Å or more, to under 3.6 Å, are 2 O–Zn from 3.46 to 2.03 Å, 1 O–Zn from 5.25 to 2.05 Å, 2 O–Zn from 4.40 to 2.09 Å, 3 Cu–Zn from 3.43 to 2.93 Å, 3 Cu–Zn from 5.37 to 2.96 Å, 2 Zn–Zn from 5.85 to 3.45 Å and 3 more, which may include new bonds.", "The vacancy puts spin on anions, and its direction against the crystal's spins wasn't searched, so its moment is unsure. The crystal's gap in r²SCAN is 0.34 eV, and the vacancy leaves 2.0 empty states about 0.1 eV above the valence band.", "Many real oxides, nitrides and halides trap a hole on one or two anions beside a cation's vacancy, and a functional without exact exchange tends to spread it. So such a vacancy's empty levels may lie much deeper in the gap, and nothing here shows that it is a shallow acceptor.", "A learned potential (PET-OMat) gave DFT its first guess. It also pushed the atoms around this vacancy to look for other minima, and the lowest that it reached in that way led DFT to a higher form. Three further starting structures for DFT had a new bond between two of the vacancy's anions. Those gave no clearly lower form. The potential also relaxed nearby atoms of other elements into the empty site. Only its lowest result was a further starting structure for DFT, with one Zn moved in from 3.4 Å away. That led to the lowest form. No run began with a new bond between the anions around the site that the Zn left, which might lower the form with the moved Zn. A form with the site still empty could persist behind a barrier, which wasn't calculated. Such a search can miss a still lower form. Also relaxed: the same site from a starting structure with bonded anions, 0.44 eV higher (its largest move is O's 0.17 Å); the same site from its first guess, 0.47 eV higher (its largest move is O's 0.19 Å and its highest filled level lies about 0.1 eV above the valence band); the same site from a pushed guess, 0.62 eV higher (its largest move is O's 0.87 Å, its shortest new contact is O–O at 1.30 Å and its highest filled level lies about 0.1 eV above the valence band); the same site from a starting structure with bonded anions, 0.80 eV higher; the same site from a starting structure with bonded anions, 1.54 eV higher. Part of that comparison is only on the relaxation's coarser k-points.", "The remaining notes are on the crystal's structure and ground state.", "Without a U, the gap in r²SCAN of a compound with moments on an open d shell can be several times too narrow."]}, "run_times": {"this_property": ["The learned potential PET-OMat, relaxations of a supercell with a vacancy (83 atoms, 1 defect position): 68 s on 16 vCPUs (AMD EPYC).", "r²SCAN relaxation in a fixed cell, 7 runs (18 k-points, spin-polarised): from 2.6 min (83 atoms, 9 steps) to 11 min (83 atoms, 21 steps) on 16 vCPUs, summing to 48 min.", "r²SCAN single point, 11 runs (spin-polarised): from 53 s (14 atoms, 360 k-points) to 15 min (83 atoms, 60 k-points) on 16 vCPUs, summing to 33 min.", "r²SCAN single point, 3 runs (spin-polarised): from 17 s (14 atoms, 108 k-points) to 20 min (83 atoms, 18 k-points) on 4 vCPUs, summing to 31 min.", "Together these used 24 vCPU-hours.", "Its runs, timed or not, include those on the perfect crystal, but not any shared ones behind its element's energy.", "Besides those, the learned potential PET-OMat, relaxations with an atom of another element moved into the empty site: 9 min on 16 vCPUs (AMD EPYC), for 64 vacancies at once."]}}